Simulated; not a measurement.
{"formula": "CsScP2S7", "space_group": "C2", "property": "band gap under pressure", "method": {"name": "r²SCAN+rVV10, from cells of slightly less and more volume with the shape and atoms relaxed, at 0 K", "program": "dft", "known_error": "In our tests of r²SCAN on nine mostly stiff crystals without moments, the gap's dE/d ln V was on average 1.0 eV from the measured one and its dE/dP 7 meV per GPa, though a soft crystal's error per GPa can be many times that."}, "notes": ["The remaining notes are on the crystal's structure and ground state.", "The gap in r²SCAN+rVV10 is typically 20 to 30% too narrow, by our tests."], "caution": "Some of these results are doubtful; see the notes after them.", "values": {"gap_slope_with_pressure_meV_per_GPa": -8.6, "gap_slope_with_log_volume_eV": 0.15, "least_direct_gap_slope_with_log_volume_eV": 0.15, "hydrostatic_bulk_modulus_GPa": 17.5}, "structure": {"cell": {"a": 8.748, "b": 9.803, "c": 6.643, "beta": 98.45}, "sites": [["Cs", "2a", 0, 0, 0], ["Sc", "2b", 0, 0.6077, 0.5], ["P", "4c", 0.1946, 0.2539, 0.5877], ["S", "2b", 0, 0.1216, 0.5], ["S", "4c", 0.1277, 0.4166, 0.7385], ["S", "4c", 0.1651, 0.6362, 0.2134], ["S", "4c", 0.2037, 0.7831, 0.6622]], "relaxed_in": "r²SCAN+rVV10", "starting_structure": "a calculated one from the Open Quantum Materials Database"}, "ground_state": {"method": "r²SCAN+rVV10", "program": "dft", "energy_above_hull_meV_per_atom": 0, "band_gap_eV": 2.32, "magnetic_order": "none"}, "notes_on_the_results": {"notes": ["With 2% less and more volume (steps of 0.02 in ln V), and the shape and atoms relaxed, the pressure changes by +0.38 and −0.32 GPa, which is a bulk modulus of 17.5 GPa. Each 1% of volume changes a by 0.11%, b by 0.28% and c by 0.60%, and the angles too.", "The r²SCAN+rVV10 gap changes by −3 meV when squeezed and by +3 meV when stretched, so dE/d ln V is 0.15 eV and dE/dP is −8.6 meV per GPa.", "The gap stays direct, so the least direct gap has nearly the same slope.", "A slope of under 1 eV in the volume is within the method's error, so even its sign is unsure."]}, "run_times": {"this_property": ["r²SCAN+rVV10 relaxation in a fixed cell, 9 runs (11 atoms, 150 k-points): from 10 s (1 step) to 53 s (6 steps) on 16 vCPUs (Intel Xeon), summing to 3.7 min.", "r²SCAN+rVV10 single point with band energies, 3 runs (11 atoms, 36 k-points, bands at 58 k-points): 9 to 15 s each on 16 vCPUs (Intel Xeon), summing to 37 s.", "Together these used 69 vCPU-minutes."]}}